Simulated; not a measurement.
{"formula": "Y(SH)S", "space_group": "P2_1/m", "property": "refractive index and optical absorption", "method": {"name": "r²SCAN by independent particles, moved to HSE06's gap, without excitons, local fields, phonons or spin–orbit coupling", "program": "dft", "known_error": "In our tests on 54 crystals with direct gaps over 1.2 eV, it missed the refractive index measured below the gap by 3% on average, while Abbe numbers were about a quarter too high, and absorption near the edge was often only half the measured."}, "notes": ["The onsets share the error of HSE06's gap. In our tests on 150 semiconductors to which it gave 1 to 4 eV, HSE06 missed the measured gap by 0.3 eV on average, and was up to about 1 eV too narrow in ionic ones.", "The remaining notes are on the crystal's structure and ground state.", "The gap in r²SCAN is typically 20 to 30% too narrow, by our tests."], "values": {"refractive_index_at_long_wavelengths": 2.28, "electronic_permittivity": 5.22, "refractive_index_at_589_nm": 2.39, "refractive_index_at_589_nm_by_polarisation": {"nearly perpendicular to the ab plane": 2.34, "along b": 2.38, "at 3° from a": 2.45}, "birefringence_at_long_wavelengths": 0.086, "birefringence_at_589_nm": 0.103, "abbe_number": 16, "onset_of_direct_absorption_at_1_per_μm_eV": 3.4, "onset_above_band_gap_eV": 0.36, "onset_of_direct_absorption_at_10_per_μm_eV": 4.01, "direct_absorption_at_589_nm_per_μm": 0, "efficiency_of_an_ideal_solar_cell_0.5_μm_thick_by_direct_absorption_percent": 1.8}, "structure": {"cell": {"a": 5.383, "b": 4.182, "c": 7.218, "beta": 109.18}, "sites": [["Y", "2e", 0.1701, 0.25, 0.3182], ["H", "2e", 0.505, 0.25, 0.9224], ["S", "2e", 0.7213, 0.25, 0.4253], ["S", "2e", 0.7606, 0.25, 0.9389]], "relaxed_in": "r²SCAN", "starting_structure": "a calculated one, made by putting other elements into a structure from the Materials Project or the Crystallography Open Database and relaxing it with the learned potential PET-OMat"}, "ground_state": {"method": "r²SCAN", "program": "dft", "energy_above_hull_meV_per_atom": 7, "magnetic_order": "none"}, "notes_on_the_results": {"notes": ["Every transition is moved up by 0.59 eV, which makes the least direct gap 3.12 eV, as in HSE06. The band gap in HSE06 is 3.05 eV, and without phonons nothing is absorbed between the two.", "The transition across r²SCAN's least direct gap, at Γ, is forbidden or nearly so: its Kane energy 2|p|²/m is under 0.01 eV. The first transition at that point whose mean Kane energy is 1 eV or more lies 0.88 eV higher.", "Some polarisation reaches 1 per μm at 3.30 eV, and at 3.63 eV all of them do, a spread of 0.32 eV. The first polarisation lies along b and the last along c, 90° apart.", "Up to 10 eV, the mean ε₂, smoothed by 0.1 eV, has peaks of 8.1 at 7.1 eV and 4.6 at 9.4 eV.", "Sunlight (AM1.5G) offers 1.6 mA/cm² above the band gap of 3.05 eV, of which a film 500 nm thick on a mirror, with no reflection at its front, absorbs 0.7 by direct transitions. With only the radiative loss of a perfect absorber with that gap, a film's efficiency would be 1.8%."]}, "run_times": {"this_property": ["HSE06 single point with band energies (8 atoms, 80 k-points, bands at 2 k-points): 11 s on 16 vCPUs (Intel Xeon).", "r²SCAN single point with independent-particle optics (8 atoms, 120 k-points, 60-point k-mesh for the optics, 65 bands, k·p interpolation between the k-points): 35 s on 4 vCPUs (Intel Xeon).", "r²SCAN single point with independent-particle optics (8 atoms, 120 k-points, 1 k-point for the optics, 25 empty bands): 12 s on 4 vCPUs (Intel Xeon).", "Together these used 6.1 vCPU-minutes."]}}